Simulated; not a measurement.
{"formula": "RaPo", "space_group": "Fm-3m", "property": "orbital make-up of the electronic states", "method": {"name": "r²SCAN+rVV10, with Löwdin's projections of the states", "program": "our DFT code", "known_error": "In our tests on 61 crystals, our DFT code and VASP agreed within 0.05 eV on a centre and 1 point on a share nine times in ten, but another choice of orbitals often changes a share by 10 to 60% of itself, and typically moves a centre by 0.1 eV, or by 0.3 for an early metal's d and 0.7 for a metal's p."}, "notes": ["Our DFT code projects the states on free atoms' orbitals, made orthogonal by Löwdin's method, and our own script averages over energy, so counts and shares are approximate.", "A shell's centre is the mean energy of the middle 80% of its filled states, over all its element's atoms, and its marks are the means around their 10% and 90% points. Its count includes its share of the bonds, so a formally empty shell has one too.", "Energies are from the valence-band top, and states are counted down to −17 eV. A shell may have gaps between its marks, so its centre is a mean and needn't be a level. Weight in a distant band can pull a mark far out, and the centre too.", "The shares of the highest filled and the lowest empty state are means over any states that are degenerate with them. Those within 0.3 eV can differ, since a flatter band nearby can outweigh that state.", "The rest of the states lies in shells that aren't named, such as most elements' outer s, or in no orbital, as between the atoms. Most metals' empty p shells aren't projected on, so their neighbours' counts and shares take in part of that weight.", "The empty d shell of Ra is projected on for the shares, and not for the counts.", "The d shell of Ra is wide enough to take in part of the neighbours' states, so its weight in the filled states can be too high.", "These states are calculated without spin–orbit coupling, which would split Po 6p.", "The remaining notes are on the crystal's structure and ground state.", "Nearly all the compounds of Po and Ra from which the hull is built are copies of like elements' compounds, so a missing competing phase is likelier than usual.", "Without spin–orbit coupling, the gap in r²SCAN+rVV10 of a compound of Pb, Bi or Po can be far wider than the real one, as it is in PbTe and Bi₂Te₃.", "With spin–orbit coupling a gap in r²SCAN+rVV10 is usually too narrow, so it needn't be nearer the real one than the gap without."], "values": {"filled_shells": {"Po 6p": {"electrons_per_atom": 5.4, "centre_eV": -0.87, "lower_mark_eV": -1.7, "upper_mark_eV": -0.4}}, "shares_within_0.3_eV_of_the_valence_band_top_percent": {"Po 6p": 89, "Ra 6d": 8, "the rest": 3}, "shares_within_0.3_eV_of_the_conduction_band_bottom_percent": {"Ra 6d": 94, "Po 6p": 3, "the rest": 4}, "shares_of_the_highest_filled_state_percent": {"Po 6p": 97, "the rest": 3}, "shares_of_the_lowest_empty_state_percent": {"Ra 6d": 99, "the rest": 1}}, "structure": {"cell": {"a": 7.348}, "sites": [["Ra", "4a", 0, 0, 0], ["Po", "4b", 0.5, 0.5, 0.5]], "relaxed_in": "r²SCAN+rVV10", "starting_structure": "a guess, made by putting other elements into another crystal's structure, with its cell estimated from like compounds, by learned potentials and a fit to DFT's volumes"}, "ground_state": {"method": "r²SCAN+rVV10", "program": "our DFT code", "energy_above_hull_meV_per_atom": 0, "magnetic_order": "none"}, "run_times": {"this_property": ["Our DFT code, r²SCAN+rVV10 single point with density of states, 2 runs (2 atoms, 6×6×6 k-mesh, 13×13×13 k-mesh for the density of states): 13 s each on 4 vCPUs (Intel Xeon).", "Of these, the runs added for the analysis of the shells (methods run: r²SCAN+rVV10) used 52 vCPU-seconds.", "Of these, the runs added for the analysis of the band edges (methods run: r²SCAN+rVV10) used 52 vCPU-seconds.", "A calculation may also rest on runs that weren't added for it."]}}